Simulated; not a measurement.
{"formula": "Cs3B6H12Se4Br", "space_group": "P6_3mc", "property": "orbital make-up of the electronic states", "method": {"name": "r²SCAN, with Löwdin's projections of the states", "program": "our DFT code", "known_error": "In our tests on 61 crystals, our DFT code and VASP agreed within 0.05 eV on a centre and 1 point on a share nine times in ten, but another choice of orbitals often changes a share by 10 to 60% of itself, and typically moves a centre by 0.1 eV, or by 0.3 for an early metal's d and 0.7 for a metal's p."}, "notes": ["Our DFT code projects the states on free atoms' orbitals, made orthogonal by Löwdin's method, and our own script averages over energy, so counts and shares are approximate.", "A shell's centre is the mean energy of the middle 80% of its filled states, over all its element's atoms, and its marks are the means around their 10% and 90% points. Its count includes its share of the bonds, so a formally empty shell has one too.", "Energies are from the valence-band top, and states are counted down to −12 eV, or −17 for Cs 5p, B 2p, Se 4p and Br 4p. A shell may have gaps between its marks, so its centre is a mean and needn't be a level. Weight in a distant band can pull a mark far out, and the centre too.", "The shares of the highest filled and the lowest empty state are means over any states that are degenerate with them. Those within 0.3 eV can differ, since a flatter band nearby can outweigh that state.", "The empty d shell of Cs isn't projected on, so the other atoms' shares take in part of that weight.", "These states are calculated without spin–orbit coupling, which would split Br 4p, Cs 5p and Se 4p.", "The remaining notes are on the crystal's structure and ground state.", "The gap in r²SCAN is typically 20 to 30% too narrow, by our tests."], "caution": "Some of these results are doubtful; see the notes after them.", "values": {"filled_shells": {"Cs 5p": {"electrons_per_atom": 6.0, "centre_eV": -7.14, "lower_mark_eV": -7.5, "upper_mark_eV": -6.7}, "B 2p": {"electrons_per_atom": 2.6, "centre_eV": null, "lower_mark_eV": null, "upper_mark_eV": -1.2}, "H 1s": {"electrons_per_atom": 1.0, "centre_eV": -3.63, "lower_mark_eV": -7.4, "upper_mark_eV": -1.2}, "Se 4p": {"electrons_per_atom": 4.1, "centre_eV": null, "lower_mark_eV": null, "upper_mark_eV": -0.1}, "Br 4p": {"electrons_per_atom": 5.8, "centre_eV": -0.63, "lower_mark_eV": -0.9, "upper_mark_eV": -0.3}}, "shares_within_0.3_eV_of_the_valence_band_top_percent": {"Se 4p": 70, "B 2p": 10, "H 1s": 8, "Br 4p": 8, "the rest": 4}, "shares_within_0.3_eV_of_the_conduction_band_bottom_percent": {"B 2p": 23, "Se 4p": 19, "H 1s": 2, "the rest": 56}, "shares_of_the_highest_filled_state_percent": {"Se 4p": 70, "Br 4p": 11, "B 2p": 10, "H 1s": 7, "the rest": 3}, "shares_of_the_lowest_empty_state_percent": {"Se 4p": 20, "B 2p": 20, "H 1s": 2, "Br 4p": 1, "the rest": 58}}, "structure": {"cell": {"a": 10.721, "c": 8.887}, "sites": [["Cs", "6c", 0.1558, 0.8442, 0], ["B", "6c", 0.2308, 0.7692, 0.3657], ["B", "6c", 0.4363, 0.5637, 0.6689], ["H", "6c", 0.4338, 0.5662, 0.8046], ["H", "6c", 0.4963, 0.5037, 0.6174], ["H", "12d", 0.1076, 0.4044, 0.3236], ["Se", "2b", "1/3", "2/3", 0.2765], ["Se", "6c", 0.2258, 0.7742, 0.5969], ["Br", "2a", 0, 0, 0.254]], "relaxed_in": "r²SCAN", "starting_structure": "a calculated one from the Materials Project"}, "ground_state": {"method": "r²SCAN", "program": "our DFT code", "energy_above_hull_meV_per_atom": 0, "magnetic_order": "none"}, "notes_on_the_results": {"notes": ["Part of B 2p lies far down, among the s bands, which pull its lower mark down to −8.6 eV, and can pull its centre too, which comes out at −2.83 eV, so neither is given as a value.", "Part of Se 4p lies far down, among the s bands, which pull its lower mark down to −6.7 eV, and can pull its centre too, which comes out at −2.26 eV, so neither is given as a value.", "The highest energy at which Cs 5p holds most of the states is −6.86 eV, and the next band begins 0.05 eV above that.", "The rest of the states lies in shells that aren't named, such as most elements' outer s, or in no orbital, as between the atoms. At the conduction-band bottom it is so large that the named shells are a poor description. Most metals' empty p shells aren't projected on, so their neighbours' counts and shares take in part of that weight."]}, "run_times": {"this_property": ["Our DFT code, r²SCAN single point with density of states (52 atoms, 3×3×3 k-mesh, 252-point k-mesh for the density of states): 2.0 min on 16 vCPUs (AMD EPYC)."]}}